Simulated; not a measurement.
{"formula": "AgPuTe2", "space_group": "P-42_1m", "property": "magnetic ground state among collinear orders", "method": {"name": "r²SCAN+rVV10", "program": "dft", "known_error": "On compounds of Ce, Yb and the actinides in our tests, it told rightly whether a magnet has a net moment or is an antiferromagnet in 29 of 41, and gave moments to 30 of 43 that have no magnetic order."}, "notes": ["The moments are spins alone, and a site's is that within a sphere whose radius is about 0.4 of its atom's shortest bond.", "The values with spin–orbit coupling rest on a further run, with no atom moved and the spins started along c. All the others leave it out. A small change in an actinide's spin doesn't show that the coupling matters little.", "A partly filled 5f shell has several states in r²SCAN, and a calculation can end in one that is up to 0.1 eV per atom above the lowest, with another gap and another ranking of the magnetic orders.", "The moments on plutonium are the spins alone, without the orbital moment, which opposes the spin and is usually as large or larger. The real moments on plutonium, and their order, may be quite different, or they may vanish. With five 5f electrons plutonium's real moment is about 1 μB at most, and with six it is zero, so a larger spin here doesn't mean a larger real moment.", "The ground state's two gaps alone don't show whether spin–orbit coupling has inverted the bands.", "With spin–orbit coupling a gap in r²SCAN+rVV10 is usually too narrow, unless the bands are inverted, so it needn't be nearer the real one than the gap without."], "caution": "Some of these results are doubtful; see the notes after them.", "values": {"magnetic_order": "ferromagnetic", "kind_of_order_is_decided_in_this_method": false, "net_moment_μB_per_formula_unit": 5.0, "magnetisation_T": 0.48, "site_moments_μB": {"Pu": 4.93, "Te": -0.08}, "with_spin_orbit": {"sizes_of_spin_moments_μB": {"Pu": 4.75}, "net_spin_moment_μB_per_formula_unit": 4.86}, "without_it_on_the_same_k_points": {"sizes_of_spin_moments_μB": {"Pu": 4.93}, "net_spin_moment_μB_per_formula_unit": 5.0}, "list_of_orders_from_another_structure_or_filling": [{"order": "spins opposed in all of the Pu–Pu pairs at 4.76 Å, half at 5.43 Å, half at 5.79 Å and half at 7.16 Å", "energy_meV_per_magnetic_atom": -49}, {"order": "spins opposed in all of the Pu–Pu pairs at 4.76 Å, none at 5.43 Å, all at 5.79 Å and none at 7.16 Å", "energy_meV_per_magnetic_atom": -48}, {"order": "spins opposed in none of the Pu–Pu pairs at 4.76 Å, half at 5.43 Å, half at 5.79 Å and half at 7.16 Å", "energy_meV_per_magnetic_atom": -47}, {"order": "spins opposed in none of the Pu–Pu pairs at 4.76 Å, all at 5.43 Å, all at 5.79 Å and none at 7.16 Å", "energy_meV_per_magnetic_atom": -46}, {"order": "parallel spins", "energy_meV_per_magnetic_atom": 0}]}, "structure": {"cell": {"a": 7.205, "c": 4.713}, "sites": [["Ag", "2a", 0, 0, 0], ["Pu", "2c", 0, 0.5, 0.2041], ["Te", "4e", 0.2021, 0.7021, 0.7165]], "relaxed_in": "r²SCAN+rVV10", "starting_structure": "a calculated one from the Alexandria database"}, "ground_state": {"method": "r²SCAN+rVV10", "program": "dft", "energy_above_hull_meV_per_atom": 33}, "notes_on_the_results": {"notes": ["Opposed spins lay about as low or lower in the rougher runs, and that order may not have been relaxed in the structure by which parallel spins then gained, so the kind of order isn't decided.", "By their coarse meshes of k-points, the list's energies can be several meV off.", "This is the lowest state found from eight collinear starts. The list's distances and energies, per Pu, are from rougher runs with fewer k-points, on the structure to which parallel spins first relaxed. With the two compared states relaxed and with the full k-points, the best other state lies 10.8 meV per Pu higher. The list leaves out further states, from −45 up. In the list, the state at 0 is a metal.", "Parallel spins gain 73 meV per Pu by a distortion that changes the crystal's symmetry, to which an opposed order led, and the comparison allows for that. Much of that gain may come from another filling of the f orbitals, and not from the atoms' moves.", "The list is from before parallel spins gained 73 meV per Pu, so its differences hold much of that gain, and aren't couplings of the spins.", "In r²SCAN+rVV10, a gap as narrow as this crystal's is often half the real one, or less."]}}